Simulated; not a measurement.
{"formula": "Tl2MoCl6", "space_group": "I4/mmm", "property": "magnetic ordering temperature, exchange couplings and magnons", "method": {"name": "r²SCAN+U+rVV10 (U = 2.7 eV on Mo) fit to collinear orders' energies, with a classical Monte Carlo", "program": "The DFT code and UppASD 6.0.2", "known_error": "On oxides and fluorides with a U it was mostly too low, and came within a quarter of the measured ordering temperature for 7 of 9 in our first test but only 1 of 11 in a second, where it gave 0.1 to 2 times the measured one, and it was far too high for a ferromagnetic iodide."}, "notes": ["The couplings are from the energies of collinear orders, with the relaxed crystal held. 9 runs were made, in cells of up to 36 atoms. The k-meshes have 18 to 36 points.", "The magnons are from linear spin-wave theory without anisotropy.", "The Curie–Weiss temperature is much rougher than an ordering temperature, and can have the wrong sign where couplings compete.", "A coupling's neighbours are the number of such pairs that an atom of its first site has, on average.", "With the same couplings, quantum spins S would have mean-field and Curie–Weiss temperatures (S + 1)/S times as large as these classical ones.", "With a U the couplings and magnons may still be too strong. Classical spins order too low, which can hide that in the temperature.", "The values leave out spin–orbit coupling.", "The remaining notes are on the crystal's structure and ground state.", "r²SCAN+U+rVV10 can choose the wrong magnetic order, or give one to a crystal that really has none.", "With a U, an order of the d orbitals can distort a crystal far more than it really does."], "caution": "The crystal's structure or ground state is in some doubt; see the notes after the results.", "structure": {"cell": {"a": 6.79, "c": 10.158}, "sites": [["Tl", "4d", 0, 0.5, 0.25], ["Mo", "2a", 0, 0, 0], ["Cl", "4e", 0, 0, 0.2392], ["Cl", "8h", 0.247, 0.247, 0]], "relaxed_in": "r²SCAN+U+rVV10 (U = 2.7 eV on Mo)", "starting_structure": "a calculated one from the Materials Project"}, "values": {"neel_temperature_K": 13, "mean_field_temperature_K": 18, "curie_weiss_temperature_K": -22, "model_keeps_the_order": true, "magnon_bandwidth_meV": 5.2, "fastest_magnon_speed_km_per_s": 4.0, "slowest_magnon_speed_km_per_s": 2.3, "mean_spins_with_what_they_induce_μB": {"Mo": 2.0}, "chief_couplings": [{"pair": "Mo–Mo", "distance_Å": 6.79, "neighbours": 4, "spins": "parallel", "J_meV": -0.15}, {"pair": "Mo–Mo", "distance_Å": 6.99, "neighbours": 8, "spins": "opposed", "J_meV": -0.65}]}, "ground_state": {"method": "r²SCAN+U+rVV10", "program": "dft", "energy_above_hull_meV_per_atom": 0, "magnetic_order": "antiferromagnetic"}, "notes_on_the_results": {"notes": ["They are fitted to E = −Σ J e·e over pairs of unit vectors, so a positive J favours parallel spins. There are 2 couplings, out to 7.0 Å, which take in those of longer bonds. The fit misses the energies by 0.02 meV per spin, where those energies span 5.2 meV per spin.", "All of one atom's couplings add up to: Mo +4.58 meV. In such a sum each counts as positive where it favours this order. In the model, parallel spins lie 5.2 meV per spin above this order, with the structure held.", "In the model this order is stable against every small turn, so no spiral, canting or other order lies lower.", "The remaining notes are on the crystal's structure and ground state.", "The crystal's relaxation began in space group Fm-3m with 9 atoms in the primitive cell, and didn't keep that symmetry.", "The gap in r²SCAN+U+rVV10 may be too narrow, but a U on Mo or W can also open a gap in a crystal that is really a metal."]}, "run_times": {"this_property": ["r²SCAN+U+rVV10 single point, 9 runs (spin-polarised): from 9 s (18 atoms, 36 k-points) to 24 s (36 atoms, 24 k-points) on 16 vCPUs (AMD EPYC), summing to 2.8 min.", "UppASD, classical Heisenberg Monte Carlo temperature scan with the model's ground state and spin waves (2 spins and 12 couplings per cell, supercells of some thousands of spins): 38 s on 16 vCPUs (AMD EPYC).", "Together these used 55 vCPU-minutes."]}}